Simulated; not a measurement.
{"formula": "Mg3Ga3Sn", "space_group": "P6_3/m", "property": "relaxed structure and formation energy", "method": {"name": "r²SCAN", "program": "dft", "known_error": "On alloys and other crystals with few anions or none in our tests, it missed measured formation enthalpies by 0.05 eV per atom and volumes by 1.5% on average. Its competing phases and elements may have used any of our builds. Put on one zero, their energies agreed within 0.13 meV per atom in nine of ten, but about one magnetic run in fifty ended in another state."}, "notes": ["A learned potential took the relaxation's first steps, and DFT finished it. No distortion of lower symmetry was looked for, except any that an order of spins or orbitals brings, so the crystal may be unstable against one.", "The values with spin–orbit coupling rest on a further run, with no atom moved. All the others leave it out.", "The hull is built from a list of measured and predicted phases of these elements, in the same method. Most of those were relaxed by a learned potential and then loosely by DFT, which in a few left the potential's cell as it was.", "The states at the Fermi level are averaged over about 0.1 eV.", "The formation energy is relative to hcp Mg, α-Ga and grey Sn.", "Our list of phases has no other structure of this formula, so none was compared.", "r²SCAN puts grey tin, the reference for Sn, about 0.1 eV per atom too far below white tin, the metal (against the real difference in Mehl et al., arXiv:2010.07168). So a metal's formation energy can be about 0.1 eV too high for each Sn atom, as our fit to measured intermetallics also finds, with a wide scatter. That changes its energy above the hull only where elemental Sn is a competing phase."], "structure": {"cell": {"a": 8.276, "c": 4.749}, "sites": [["Mg", "6h", 0.4461, 0.0877, 0.25], ["Ga", "6h", 0.0311, 0.8207, 0.25], ["Sn", "2c", "1/3", "2/3", 0.25]], "relaxed_in": "r²SCAN", "before_relaxation": {"source": "a calculated one from the Alexandria database", "space_group": "P6_3/m", "cell": {"a": 8.207, "c": 5.005}, "sites": [["Mg", "6h", 0.4509, 0.0886, 0.25], ["Ga", "6h", 0.0375, 0.8172, 0.25], ["Sn", "2c", "1/3", "2/3", 0.25]]}}, "values": {"formation_energy_eV_per_atom": -0.046, "energy_above_hull_meV_per_atom": 136, "cohesive_energy_eV_per_atom": 2.46, "band_gap_eV": 0.0, "states_at_fermi_level_per_eV_per_atom": 0.39, "unenhanced_sommerfeld_coefficient_mJ_per_K2_per_mol_of_atoms": 0.92, "density_g_per_cm3": 4.73, "volume_Å3_per_atom": 20.12, "magnetic_order": "none", "formation_energy_with_spin_orbit_eV_per_atom": -0.046, "band_gap_with_spin_orbit_eV": 0.0, "states_at_fermi_level_with_spin_orbit_per_eV_per_atom": 0.39, "dimensions_of_bonding": 3, "is_polar": false, "nearest_neighbours_Å": {"Ga–Ga": 2.82, "Mg–Ga": 2.85, "Mg–Sn": 3.06}, "neighbours": {"Mg": "5 Ga (4 at 2.85 to 3.01 and 1 at 3.44 Å), 3 Sn (2 at 3.06 and 1 at 3.12 Å) and 4 Mg (2 at 3.14 and 2 at 3.36 Å) [anticuboctahedron]", "Ga": "6 Ga (2 at 2.82 and 4 at 2.88 Å), 5 Mg (4 at 2.85 to 3.01 and 1 at 3.44 Å) and 1 Sn at 3.33 Å [anticuboctahedron]", "Sn": "9 Mg (6 at 3.06 and 3 at 3.12 Å) and 3 Ga at 3.33 Å [anticuboctahedron]"}, "lowest_mixture_of_other_formulas": [{"formula": "Mg2Ga5", "space_group": "I4/mmm", "share_of_atoms": 0.6, "formation_energy_eV_per_atom": -0.137, "structure_is_from": "the Materials Project"}, {"formula": "Mg2Sn", "space_group": "Fm-3m", "share_of_atoms": 0.386, "formation_energy_eV_per_atom": -0.26, "structure_is_from": "the Materials Project"}, {"formula": "Sn", "share_of_atoms": 0.014}], "energy_above_that_mixture_meV_per_atom": 136}, "notes_on_the_results": {"notes": ["No moments survive from a start with parallel spins."]}, "run_times": {"relaxation_and_ground_state": ["The learned potential PET-MAD, first guess at the structure, which DFT may not use (14 atoms): 10 s on 4 vCPUs (Intel Xeon).", "r²SCAN single point, 2 runs (14 atoms): 12 s (200 k-points, light settings) and 15 s (45 k-points, spin-polarised) on 4 vCPUs.", "r²SCAN single point, 2 runs (14 atoms): 8 s (200 k-points, spin-polarised, light settings) and 9 s (396 k-points) on 16 vCPUs (AMD EPYC).", "r²SCAN relaxation, 2 runs (14 atoms): 10 s (200 k-points, 5 steps) and 15 s (396 k-points, 6 steps) on 16 vCPUs (AMD EPYC).", "r²SCAN single point with band energies (14 atoms, 225 k-points, bands at 108 k-points): 12 s on 16 vCPUs (Intel Xeon).", "r²SCAN single point with density of states (14 atoms, 96 k-points, 768-point k-mesh for the density of states): 8 s on 16 vCPUs (AMD EPYC).", "r²SCAN+SOC single point with density of states (14 atoms, 96 k-points, 768-point k-mesh for the density of states): 40 s on 16 vCPUs (Intel Xeon).", "Together these used 30 vCPU-minutes."]}}